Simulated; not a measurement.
{"formula": "RbCoOSe", "space_group": "P2_1", "property": "electric field gradients and quadrupole couplings", "method": {"name": "r²SCAN+rVV10", "program": "dft", "known_error": "In our tests on 74 crystals, none a known magnet or with a U, 83 quadrupole couplings lay typically 10% from the measured ones, but small ones can be far off, and in four salts with nearly degenerate d orbitals Fe's Mössbauer splittings were mostly 1.6 to 3 times too large."}, "notes": ["The gradients are for atoms at rest. Vzz is the tensor's principal value of largest size. A coupling is the size of eQVzz/h, for the isotope's tabulated quadrupole moment Q (Stone, IAEA, INDC(NDS)-0833, 2021). A site's number counts its element's sites in the structure's order.", "The gradients are those of the magnetic state, whose order, uneven filling of the orbitals or slight distortion can give a site a gradient or an asymmetry that the structure's symmetry forbids. Where it makes a site's atoms differ, the largest is given. An NQR line leaves out the hyperfine field of that order, which would split it.", "The remaining notes are on the crystal's structure and ground state.", "Without a U, the gap in r²SCAN+rVV10 of a compound with moments on an open d shell can be several times too narrow.", "r²SCAN+rVV10 can choose the wrong magnetic order, or give one to a crystal that really has none."], "caution": "The crystal's structure or ground state is in some doubt; see the notes after the results.", "values": {"sites": {"Rb1": {"Vzz_1e21_V_per_m2": -2.57, "asymmetry": 0.69, "isotope": "87Rb", "quadrupole_coupling_size_MHz": 8.29, "highest_NQR_line_MHz": 4.46}, "Rb2": {"Vzz_1e21_V_per_m2": 7.9, "asymmetry": 0.07, "isotope": "87Rb", "quadrupole_coupling_size_MHz": 25.5, "highest_NQR_line_MHz": 12.8}, "Co1": {"Vzz_1e21_V_per_m2": 9.46, "asymmetry": 0.36, "Vzz_axis": "at 57° to its shortest bond (to O)", "isotope": "59Co", "quadrupole_coupling_size_MHz": 96.1, "highest_NQR_line_MHz": 20.3}, "Co2": {"Vzz_1e21_V_per_m2": 3.15, "asymmetry": 0.4, "Vzz_axis": "at 68° to its shortest bond (to O)", "isotope": "59Co", "quadrupole_coupling_size_MHz": 32.0, "highest_NQR_line_MHz": 6.74}, "O1": {"Vzz_1e21_V_per_m2": -5.04, "asymmetry": 0.1, "isotope": "17O", "quadrupole_coupling_size_MHz": 3.12, "highest_NQR_line_MHz": 0.935}, "O2": {"Vzz_1e21_V_per_m2": -4.9, "asymmetry": 0.18, "isotope": "17O", "quadrupole_coupling_size_MHz": 3.03, "highest_NQR_line_MHz": 0.904}, "Se1": {"Vzz_1e21_V_per_m2": 55.6, "asymmetry": 0.22}, "Se2": {"Vzz_1e21_V_per_m2": 52.8, "asymmetry": 0.06}}}, "structure": {"cell": {"a": 5.335, "b": 5.309, "c": 13.708, "beta": 100.19}, "sites": [["Rb", "2a", 0.2262, 0, 0.1068], ["Rb", "2a", 0.2588, 0.5022, 0.7045], ["Co", "2a", 0.001, 0.5075, 0.4484], ["Co", "2a", 0.5103, 0.0012, 0.5134], ["O", "2a", 0.2463, 0.7552, 0.5259], ["O", "2a", 0.2643, 0.2538, 0.528], ["Se", "2a", 0.1698, 0.4957, 0.2954], ["Se", "2a", 0.1732, 0.0013, 0.8576]], "relaxed_in": "r²SCAN+rVV10", "starting_structure": "a calculated one from the Open Quantum Materials Database"}, "ground_state": {"method": "r²SCAN+rVV10", "program": "dft", "energy_above_hull_meV_per_atom": 209, "magnetic_order": "antiferromagnetic"}, "notes_on_the_results": {"notes": ["By Löwdin's projections, Co1's d orbitals hold 7.33 electrons, and dxy + dx²−y² − (dxz + dyz)/2 − dz² is +0.23, with z along the axis of Vzz; Co2's d orbitals hold 7.32 electrons, and dxy + dx²−y² − (dxz + dyz)/2 − dz² is −0.14, with z along the axis of Vzz. These counts move charge from anions to cations, so they compare only between sites with like neighbours, and to about 0.03 electron. A positive imbalance makes Vzz more positive, but uneven p orbitals, which aren't counted, often outweigh it.", "The remaining notes are on the crystal's structure and ground state.", "Started from a learned potential's guess instead, DFT relaxes the crystal into another form, with space group P2_1 and 22.48 Å³ per atom, which is 24 meV per atom lower, and which the energy above the hull doesn't count."]}, "run_times": {"this_property": ["r²SCAN+rVV10 single point with electric field gradients (16 atoms, 112 k-points, spin-polarised): 6.3 min on 16 vCPUs (Intel Xeon).", "r²SCAN+rVV10 single point (16 atoms, 112 k-points, spin-polarised): 5.1 min on 16 vCPUs (Intel Xeon).", "Together these used 3.0 vCPU-hours."]}}